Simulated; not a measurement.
{"formula": "NaLiTlSb", "space_group": "F-43m", "property": "orbital make-up of the electronic states", "method": {"name": "r²SCAN, with Löwdin's projections of the states", "program": "our DFT code", "known_error": "In our tests on 61 crystals, our DFT code and VASP agreed within 0.05 eV on a centre and 1 point on a share nine times in ten, but another choice of orbitals often changes a share by 10 to 60% of itself, and typically moves a centre by 0.1 eV, or by 0.3 for an early metal's d and 0.7 for a metal's p."}, "notes": ["Our DFT code projects the states on free atoms' orbitals, made orthogonal by Löwdin's method, and our own script averages over energy, so counts and shares are approximate.", "A shell's centre is the mean energy of the middle 80% of its filled states, over all its element's atoms, and its marks are the means around their 10% and 90% points. Its count includes its share of the bonds, so a formally empty shell has one too.", "Energies are from the valence-band top, and states are counted down to −17 eV. A shell may have gaps between its marks, so its centre is a mean and needn't be a level. Weight in a distant band can pull a mark far out, and the centre too.", "The shares of the highest filled and the lowest empty state are means over any states that are degenerate with them. Those within 0.3 eV can differ, since a flatter band nearby can outweigh that state.", "The rest of the states lies in shells that aren't named, such as most elements' outer s, or in no orbital, as between the atoms. Most metals' empty p shells aren't projected on, so their neighbours' counts and shares take in part of that weight.", "These states are calculated without spin–orbit coupling, which would split Sb 5p and Tl 6p, and could mix or swap the make-up of the band edges.", "The remaining notes are on the crystal's structure and ground state.", "The ground state's two gaps alone don't show whether spin–orbit coupling has inverted the bands.", "With spin–orbit coupling a gap in r²SCAN is usually too narrow, unless the bands are inverted, so it needn't be nearer the real one than the gap without."], "caution": "The crystal's structure or ground state is in some doubt; see the notes after the results.", "structure": {"cell": {"a": 7.31}, "sites": [["Na", "4a", 0, 0, 0], ["Li", "4b", 0.5, 0.5, 0.5], ["Tl", "4c", 0.25, 0.25, 0.25], ["Sb", "4d", 0.75, 0.75, 0.75]], "relaxed_in": "r²SCAN", "starting_structure": "a calculated one from the Alexandria database"}, "values": {"filled_shells": {"Tl 6s": {"electrons_per_atom": 1.8, "centre_eV": -5.76, "lower_mark_eV": -7.1, "upper_mark_eV": -1.2}, "Tl 6p": {"electrons_per_atom": 1.7, "centre_eV": null, "lower_mark_eV": null, "upper_mark_eV": -0.8}, "Sb 5s": {"electrons_per_atom": 1.7, "centre_eV": -8.35, "lower_mark_eV": -9.1, "upper_mark_eV": -5.4}, "Sb 5p": {"electrons_per_atom": 4.1, "centre_eV": -1.4, "lower_mark_eV": -3.5, "upper_mark_eV": -0.4}}, "shares_within_0.3_eV_of_the_valence_band_top_percent": {"Sb 5p": 71, "Tl 6s": 16, "Tl 6p": 6, "Sb 5s": 1, "the rest": 6}, "shares_within_0.3_eV_of_the_conduction_band_bottom_percent": {"Tl 6p": 55, "Sb 5s": 20, "Sb 5p": 7, "Tl 6s": 1, "the rest": 17}, "shares_of_the_highest_filled_state_percent": {"Sb 5p": 58, "Tl 6s": 31, "the rest": 11}, "shares_of_the_lowest_empty_state_percent": {"Tl 6p": 53, "Sb 5s": 27, "the rest": 20}}, "ground_state": {"method": "r²SCAN", "program": "our DFT code", "energy_above_hull_meV_per_atom": 41, "magnetic_order": "none"}, "notes_on_the_results": {"notes": ["Part of Tl 6p lies far down, among the s bands, which pull its lower mark down to −6.8 eV, and can pull its centre too, which comes out at −2.15 eV, so neither is given as a value.", "The remaining notes are on the crystal's structure and ground state.", "Without spin–orbit coupling, a narrow gap in r²SCAN of a compound of Sb, Te, Hg or Tl can be too wide as well as too narrow."]}, "run_times": {"this_property": ["Our DFT code, r²SCAN single point with density of states (4 atoms, 7×7×7 k-mesh, 13×13×13 k-mesh for the density of states): 19 s on 4 vCPUs (Intel Xeon)."]}}